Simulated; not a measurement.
{"formula": "CaLaPtGe2", "space_group": "C2/m", "property": "vacancy", "of": {"defect": "La vacancy", "ends_as": "Ca on La's site, 4.4 Å from a vacancy of Ca", "charge": 0}, "method": {"name": "r²SCAN supercell, relaxed in a fixed cell", "program": "dft", "known_error": "In 25 pure metals the vacancy's energy was 0.3 eV from the measured one on average and up to 1.1 eV off; no alloy or metallic compound was checked, and of magnetic compounds only two oxides, whose O vacancies were 0.3 and 0.9 eV too high."}, "notes": ["It is in a supercell of 50 atoms that repeats every 11.1 Å.", "In the compound the chemical potential of La is at most its element's, and wherever it is lower, the vacancy costs less by as much.", "The values leave out spin–orbit coupling."], "caution": "The crystal's structure or ground state is in some doubt; see the notes after the results.", "structure": {"cell": {"a": 11.084, "b": 4.356, "c": 11.511, "beta": 121.44}, "sites": [["Ca", "4i", 0.1958, 0, 0.1017], ["La", "4i", 0.0548, 0, 0.3469], ["Pt", "4i", 0.25, 0, 0.6874], ["Ge", "4i", 0.3712, 0, 0.4159], ["Ge", "4i", 0.4964, 0, 0.1105]], "relaxed_in": "r²SCAN", "starting_structure": "a calculated one from the Open Quantum Materials Database"}, "values": {"formation_energy_with_its_atom_put_in_its_element_eV": 4.0, "the_same_with_no_atom_moved_eV": 4.87, "element_as": "double hcp La (space group P6_3/mmc)", "change_of_net_moment_muB": 0.0}, "ground_state": {"method": "r²SCAN", "program": "dft", "energy_above_hull_meV_per_atom": 0, "magnetic_order": "none"}, "notes_on_the_results": {"notes": ["Relaxing moves the nearest atoms: 7 Ge by between 0.06 Å inwards and 0.06 Å outwards; 4 Pt by 0.01 Å inwards on average. One Ca atom moves into the empty site and leaves its own, so the defect is an antisite, 4.4 Å from a vacancy of Ca. The distances that shorten by 0.4 Å or more, to under 3.6 Å, are 2 Ca–Pt from 5.23 to 3.19 Å, 1 Ca–Pt from 5.11 to 3.26 Å, 1 Ca–Pt from 7.75 to 3.26 Å, 1 Ca–Ge from 5.99 to 3.16 Å, 2 Ca–Ge from 7.10 to 3.20 Å and 2 Ca–Ge from 6.02 to 3.31 Å.", "A learned potential (PET-OMat) gave DFT its first guess, and found no other low minimum by pushing the atoms around this vacancy. The potential also relaxed nearby atoms of other elements into the empty site. Only its lowest result was a further starting structure for DFT, with one Ca moved in from 4.4 Å away, though the nearest Ca lies at 3.9 Å. That led to the lowest form. A form with the site still empty could persist behind a barrier, which wasn't calculated. Such a search can miss a still lower form. Also relaxed: the same site from its first guess, 0.69 eV higher (its largest move is Ge's 0.17 Å).", "The remaining notes are on the crystal's structure and ground state.", "The crystal's relaxation moved far from the starting structure."]}, "run_times": {"this_property": ["The learned potential PET-OMat, relaxations of a supercell with a vacancy (49 atoms, 1 defect position): 30 s on 16 vCPUs (AMD EPYC).", "r²SCAN relaxation in a fixed cell (49 atoms, 20 k-points, 5 steps): 2.6 min on 16 vCPUs (Intel Xeon).", "r²SCAN single point, 5 runs: from 24 s (49 atoms, 20 k-points) to 2.8 min (49 atoms, 20 k-points, spin-polarised) on 16 vCPUs, summing to 7.7 min.", "r²SCAN single point (10 atoms, 100 k-points): 24 s on 4 vCPUs (Intel Xeon).", "r²SCAN relaxation in a fixed cell, 2 runs (20 k-points, 5 steps): 4.4 min (50 atoms) and 4.7 min (49 atoms) on 4 vCPUs (Intel Xeon).", "r²SCAN single point, 3 runs (49 atoms): from 86 s (20 k-points, spin-polarised) to 3.4 min (120 k-points) on 16 vCPUs (Intel Xeon), summing to 6.7 min.", "Together these used 5.3 vCPU-hours.", "Its runs, timed or not, include those on the perfect crystal, but not any shared ones behind its element's energy.", "Besides those, the learned potential PET-OMat, relaxations with an atom of another element moved into the empty site: 8 min on 16 vCPUs (AMD EPYC), for 64 vacancies at once."]}}